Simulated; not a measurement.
{"formula": "ZrTiCu2", "space_group": "P4/mmm", "property": "orbital make-up of the electronic states", "method": {"name": "r²SCAN, with Löwdin's projections of the states", "program": "our DFT code", "known_error": "In our tests on 61 crystals, our DFT code and VASP agreed within 0.05 eV on a centre and 1 point on a share nine times in ten, but another choice of orbitals often changes a share by 10 to 60% of itself, and typically moves a centre by 0.1 eV, or by 0.3 for an early metal's d and 0.7 for a metal's p."}, "notes": ["Our DFT code projects the states on free atoms' orbitals, made orthogonal by Löwdin's method, and our own script averages over energy, so counts and shares are approximate.", "A shell's centre is the mean energy of the middle 80% of its filled states, over all its element's atoms, and its marks are the means around their 10% and 90% points. Its count includes its share of the bonds, so a formally empty shell has one too.", "Energies are from the Fermi level, and states are counted down to −12 eV, or −17 for Zr 4d and Ti 3d. A shell may have gaps between its marks, so its centre is a mean and needn't be a level. Weight in a distant band can pull a mark far out, and the centre too.", "Densities of states are of both spins, and are converged to about 5%, except beside narrow peaks and in dips. Those at the Fermi level are averaged over about 0.1 eV, so beside a steep edge they take in its tail.", "The rest of the states lies in shells that aren't named, such as most elements' outer s, or in no orbital, as between the atoms. Most metals' empty p shells aren't projected on, so their neighbours' counts and shares take in part of that weight.", "The remaining notes are on the crystal's structure and ground state.", "r²SCAN can give a metal moments that are too large, or that the real one lacks, and can choose the wrong order."], "structure": {"cell": {"a": 3.132, "c": 6.447}, "sites": [["Zr", "1a", 0, 0, 0], ["Ti", "1b", 0, 0, 0.5], ["Cu", "2h", 0.5, 0.5, 0.2851]], "relaxed_in": "r²SCAN", "starting_structure": "a calculated one from the Alexandria database"}, "values": {"filled_shells": {"Zr 4d": {"electrons_per_atom": 3.3, "centre_eV": -1.86, "lower_mark_eV": -4.3, "upper_mark_eV": -0.3}, "Ti 3d": {"electrons_per_atom": 3.0, "centre_eV": -1.79, "lower_mark_eV": -4.3, "upper_mark_eV": -0.2}, "Cu 3d": {"electrons_per_atom": 9.6, "centre_eV": -3.43, "lower_mark_eV": -4.1, "upper_mark_eV": -2.5}}, "states_at_the_fermi_level_per_eV_per_atom": 0.52, "mean_states_per_eV_per_atom_in_ranges_from_the_fermi_level": {"−1.5 to 0 eV": 0.84, "−0.3 to 0 eV": 0.82, "0 to 0.3 eV": 0.45, "0 to 1.5 eV": 0.85}, "shares_at_the_fermi_level_percent": {"Ti 3d": 37, "Zr 4d": 29, "Cu 3d": 9, "the rest": 26}, "states_at_the_fermi_level_per_eV_per_atom_of_its_element": {"Zr 4d": 0.61, "Ti 3d": 0.76, "Cu 3d": 0.089}}, "ground_state": {"method": "r²SCAN", "program": "our DFT code", "energy_above_hull_meV_per_atom": 56, "magnetic_order": "ferromagnetic"}, "notes_on_the_results": {"notes": ["Within 1.5 eV of the Fermi level the density of states, per eV and atom and averaged over about 0.1 eV, is highest (1.33) at the upper end of that range. Within 1.5 eV of the Fermi level it is lowest (0.43) at +0.10 eV."]}, "run_times": {"this_property": ["Our DFT code, r²SCAN single point with density of states (4 atoms, 726 k-points, 4,410-point k-mesh for the density of states, spin-polarised): 47 s on 4 vCPUs (Intel Xeon)."]}}